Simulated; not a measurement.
{"formula": "Cs6AgI5", "space_group": "C2/m", "property": "electric field gradients and quadrupole couplings", "method": {"name": "r²SCAN+rVV10", "program": "dft", "known_error": "In our tests on 74 crystals, 83 quadrupole couplings of various elements lay typically 10% from the measured ones, and within 25% four times in five, though small ones can be far off."}, "notes": ["The gradients are for atoms at rest. Vzz is the tensor's principal value of largest size. A coupling is the size of eQVzz/h, for the isotope's tabulated quadrupole moment Q (Stone, IAEA, INDC(NDS)-0833, 2021). A site's number counts its element's sites in the structure's order.", "Spin–orbit coupling is left out, which can move the gradients at and beside I. In our tests it moved some heavy elements' by next to nothing, and Bi's in Bi₂Se₃ by over half.", "The remaining notes are on the crystal's structure and ground state.", "r²SCAN+rVV10 puts Cu's and Ag's filled d levels too high, so such a compound's gap is typically 1 to 2 eV too narrow, and can close."], "caution": "Some of these results are doubtful; see the notes after them.", "structure": {"cell": {"a": 9.366, "b": 16.222, "c": 9.366, "beta": 109.5}, "sites": [["Cs", "4i", 0.2464, 0, 0.751], ["Cs", "8j", 0.2471, 0.1648, 0.2474], ["Ag", "2a", 0, 0, 0], ["I", "2d", 0, 0.5, 0.5], ["I", "4g", 0, 0.3338, 0], ["I", "4h", 0, 0.1685, 0.5]], "relaxed_in": "r²SCAN+rVV10", "starting_structure": "a calculated one from the Alexandria database"}, "values": {"sites": {"Cs1": {"Vzz_1e21_V_per_m2": 1.53, "asymmetry": 0.15, "isotope": "133Cs", "quadrupole_coupling_size_MHz": 0.127, "highest_NQR_line_MHz": 0.027}, "Cs2": {"Vzz_1e21_V_per_m2": 1.49, "asymmetry": 0.11, "isotope": "133Cs", "quadrupole_coupling_size_MHz": 0.124, "highest_NQR_line_MHz": 0.026}, "Ag": {"Vzz_1e21_V_per_m2": -0.03, "asymmetry": 0.8}, "I1": {"Vzz_1e21_V_per_m2": -0.62, "asymmetry": 0.93, "Vzz_axis": "along b", "isotope": "127I", "quadrupole_coupling_size_MHz": 10.3, "highest_NQR_line_MHz": 2.77}, "I2": {"Vzz_1e21_V_per_m2": -0.29, "asymmetry": 0.0, "Vzz_axis": "at 48° to its shortest bond (to Cs)", "isotope": "127I", "quadrupole_coupling_size_MHz": 4.79, "highest_NQR_line_MHz": 1.44}, "I3": {"Vzz_1e21_V_per_m2": -0.39, "asymmetry": 0.05, "Vzz_axis": "at 24° to its shortest bond (to Cs)", "isotope": "127I", "quadrupole_coupling_size_MHz": 6.41, "highest_NQR_line_MHz": 1.92}}}, "ground_state": {"method": "r²SCAN+rVV10", "program": "dft", "energy_above_hull_meV_per_atom": 77, "magnetic_order": "none"}, "notes_on_the_results": {"notes": ["By Löwdin's projections, I1's p orbital along the axis of Vzz holds 1.80 electrons, and the two across it 1.80 each on average; I2's p orbital along the axis of Vzz holds 1.80 electrons, and the two across it 1.80 each on average; I3's p orbital along the axis of Vzz holds 1.80 electrons, and the two across it 1.80 each on average. These counts move charge from anions to cations, so they compare only between sites with like neighbours, and to about 0.03 electron. In our tests an imbalance of under 0.2 electron followed the gradient poorly.", "Where the asymmetry is near 1, Vzz's sign and axis say little."]}, "run_times": {"this_property": ["r²SCAN+rVV10 single point with electric field gradients (12 atoms, 4×4×4 k-mesh): 17 s on 16 vCPUs (Intel Xeon).", "r²SCAN+rVV10 single point (12 atoms, 4×4×4 k-mesh): 25 s on 16 vCPUs (Intel Xeon).", "Together these used 11 vCPU-minutes."]}}